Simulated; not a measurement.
{"formula": "SrAuGe", "space_group": "P6_3/mmc", "property": "Bader charges", "method": {"name": "r²SCAN, with Bader's analysis of the density", "program": "our DFT code", "known_error": "In our tests on over 100 crystals, our DFT code's and VASP's mean charges of an element differed by 0.01 e in the median, and by about 0.3 e at most, in perchlorates, where our DFT code's match a calculation with all the electrons."}, "notes": ["A Bader charge is not an oxidation state: in a salt it's usually smaller, and in an alloy it also counts how the atoms share the space.", "Our own script averages the atoms' charges, and gives any maximum of the density on a bond between two like atoms of a non-metal or metalloid to those atoms.", "Electrons between the atoms, as in an electride, count as an atom's unless the density has a maximum there.", "The values leave out spin–orbit coupling."], "caution": "The crystal's structure or ground state is in some doubt; see the notes after the results.", "values": {"mean_charges_e": {"Sr": 1.46, "Au": -1.05, "Ge": -0.41}, "mean_basin_volumes_Å3": {"Sr": 19.6, "Au": 30.6, "Ge": 26.2}}, "structure": {"cell": {"a": 4.403, "c": 9.099}, "sites": [["Sr", "2a", 0, 0, 0], ["Au", "2c", "1/3", "2/3", 0.25], ["Ge", "2d", "1/3", "2/3", 0.75]], "relaxed_in": "r²SCAN", "starting_structure": "a calculated one from the Alexandria database"}, "ground_state": {"method": "r²SCAN", "program": "our DFT code", "energy_above_hull_meV_per_atom": 12, "magnetic_order": "ferromagnetic"}, "notes_on_the_results": {"notes": ["The remaining notes are on the crystal's structure and ground state.", "The crystal lies 12 meV per atom above another structure of this formula, one from our own calculations in space group Imm2.", "DFT often gives a metal weak moments that the real one lacks, so this one's may not be real."]}, "run_times": {"this_property": ["Our DFT code, r²SCAN single point with Bader charges (6 atoms, 726 k-points, spin-polarised): 1.8 min on 4 vCPUs (Intel Xeon)."]}}